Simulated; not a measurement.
{"material": "amorphous SiO₂/largely crystalline HfO₂ with an oxide layer of 75% Sn and 25% Tm", "family": "dipole layers between amorphous silica and largely crystalline hafnia", "design": {"dopant": "Sn", "codopant": "Tm", "share": 25}, "added_cations_1e14_per_cm2": {"Sn": 5.44, "Tm": 1.81}, "method": "Learned potentials made this structure. NEP89 quenched the two films, and PET-MAD relaxed them, and then, with every mass set to 25 u, melted the middle of the stack at 5000 K, held it at 3200 K for 4.5 ps, cooled it to 1400 K in 9 ps and then to 100 K, and relaxed it. r²SCAN in our DFT code at 500 eV (PAW, Γ point, dipole correction) then relaxed it for up to 12 steps, towards 0.12 eV/Å. Atoms tagged 0 stayed where the potentials put them, and those tagged 2 moved as one body. The undoped stacks' and crystalline oxides' values were calculated beforehand in our DFT code, with the same PAW files. A threshold shift is the vacuum step of a blank, which is the same stack with a layer of HfO₂, less this stack's. The learned potential is poor for open 4f shells, so it melted Lu in place of Tm, and only the DFT relaxation tells the two apart. There Tm is trivalent, with its 4f electrons held in the core, so their levels are left out of the gap.", "check_against_measurements": "This method missed its check: for six elements, differences between mean shifts were 0.32 V off, where 0.25 was allowed and predicting no change gives 0.44. That supports a large change's direction, and not its size. The other quantities are unchecked. No measured shift was compared for Sn. No measured shift was compared for Tm.", "limits": "There is no silicon channel, gate metal or fixed charge, and the layer was put at the interface by hand. The potentials have no explicit long-range electrostatics. PET-MAD's energies favour large dipoles more than r²SCAN's do, so it probably exaggerates differences between layers. The slab's free faces can set its gap. The melt's height is fixed by an assumed volume for each oxide, which the added thickness mostly repeats.", "note": "This is one small glass. Its step scatters from glass to glass by 0.6 to 1.2 V, depending on the layer, so only the mean of many is a prediction. A state's shares are as our DFT code divides it among the atoms, and another division would give other shares.", "caution": "Some of these results are doubtful; see the notes after them.", "zero_of_the_shifts": "The blank only adds HfO₂ to HfO₂, which should shift nothing, yet its vacuum step lies 0.26 ± 0.05 V from that of the stack with no layer, for an unknown cause. So the zero of these shifts is unsure by about that much, and those from the blank were mostly more negative than the measured ones. This layer's mean shift is negative from the blank and positive from the stack with no layer, so the calculation doesn't show which way it moves a threshold.", "threshold_shift_of_all_cells_V": {"mean": -0.07, "standard_error": 0.075, "cells": 117, "mean_from_the_stack_with_no_layer": 0.19}, "r2SCAN": {"vacuum_step_hafnia_less_silica_eV": -3.037, "slab_gap_eV": 0.282, "highest_filled_state_shares": {"O": 0.93, "Si": 0.07, "Hf": 0.0, "Sn": 0.0, "Tm": 0.0}, "lowest_empty_state_shares": {"O": 0.58, "Si": 0.01, "Hf": 0.02, "Sn": 0.38, "Tm": 0.01}, "threshold_shift_V": 1.142, "largest_force_left_eV_per_angstrom": 0.079, "dopants": {"Sn": {"effective_coordination_number": 4.37, "oxygen_bond_angstrom": 1.993, "share_of_its_oxygens_on_Si": 0.35, "share_of_its_oxygens_on_Hf": 0.4}, "Tm": {"effective_coordination_number": 4.84, "oxygen_bond_angstrom": 2.234, "share_of_its_oxygens_on_Si": 0.45, "share_of_its_oxygens_on_Hf": 0.27}}, "Si_O_Si_bridges": 42, "oxygens_on_one_Si": 11, "O_O_bonds": 0}, "structure_from_the_learned_potentials": {"cell_angstrom": [10.5, 10.5, 29.0], "elements": "O O O O Si Si O Si Si Si Si O O Si O O O O Si O O O Si O O O Si Si O Si Si Si Si O O O O Si O O O Si O Si O O O O Si O O O O O O Si Si O Si O O O O O Si O O O O Si O O Hf O O O O O O O O O O O O O O Hf O Hf O Hf O O Hf O O O O O Hf Hf O Hf O O O O O Hf O Hf Hf Hf O Hf O Hf O Hf O O O O O O Hf Hf Hf O Hf O O O Hf Hf Hf O O O O Hf Hf O O O Sn O O O Sn O O O O O O Sn O O Sn O O Tm Sn Sn Tm", "tags": "11100110101111110100100100100100010101110111101110000011010011101010010111211112112221122211221212112121222222211222121212121112221211212112111211111111111111111111111", "positions_angstrom": [[2.277, 4.374, 12.28], [9.228, 7.607, 15.143], [0.57, 3.799, 14.473], [1.158, 9.436, 7.112], [10.282, 9.322, 7.918], [7.603, 6.004, 11.814], [2.919, 10.27, 12.509], [3.871, 9.848, 6.426], [1.026, 3.491, 12.905], [7.702, 5.45, 6.377], [3.66, 0.276, 9.32], [3.811, 6.261, 10.581], [1.0, 7.308, 8.704], [7.728, 7.797, 14.557], [4.797, 8.384, 12.668], [10.143, 3.508, 12.008], [6.388, 6.367, 6.178], [0.32, 0.252, 11.758], [8.786, 3.986, 8.77], [4.925, 8.612, 6.256], [10.266, 4.675, 8.938], [4.45, 1.598, 8.747], [5.206, 7.167, 6.939], [9.0, 6.298, 11.045], [5.641, 7.363, 8.504], [8.546, 9.056, 5.338], [4.108, 7.136, 13.504], [4.771, 2.083, 7.234], [7.656, 3.997, 5.643], [0.936, 5.802, 8.995], [1.164, 9.407, 5.5], [3.706, 4.853, 7.834], [9.131, 0.048, 5.741], [4.958, 4.863, 8.89], [3.899, 6.18, 6.898], [8.138, 3.79, 10.181], [9.299, 10.493, 7.37], [8.568, 3.297, 11.656], [8.158, 1.788, 11.539], [5.283, 3.493, 15.393], [9.624, 7.906, 7.457], [10.418, 6.684, 11.712], [1.14, 5.957, 10.793], [10.009, 9.551, 11.04], [4.415, 9.802, 10.384], [0.422, 7.996, 5.092], [2.392, 0.887, 10.207], [6.42, 6.229, 10.774], [5.228, 6.252, 9.694], [3.931, 3.467, 7.002], [6.352, 2.299, 7.102], [4.395, 0.877, 6.191], [0.125, 0.099, 5.034], [2.744, 9.601, 5.241], [0.188, 8.238, 11.706], [1.854, 0.751, 11.758], [9.46, 7.758, 5.822], [0.067, 6.016, 13.137], [7.792, 2.586, 6.448], [8.871, 6.288, 5.602], [7.58, 6.892, 13.167], [7.645, 4.456, 12.503], [4.975, 5.792, 13.34], [8.246, 1.367, 5.459], [4.419, 9.81, 12.018], [8.867, 2.793, 7.66], [1.736, 2.03, 12.758], [2.251, 5.004, 8.533], [7.91, 5.144, 7.983], [2.636, 5.809, 11.608], [3.472, 9.816, 8.014], [10.312, 9.634, 9.487], [1.89, 2.469, 18.534], [2.454, 2.119, 16.353], [1.511, 9.474, 23.963], [3.369, 7.782, 18.135], [3.224, 6.068, 20.173], [6.986, 9.518, 16.769], [8.501, 7.59, 18.439], [6.754, 5.976, 23.966], [0.479, 9.543, 20.083], [8.36, 4.308, 18.383], [1.826, 7.724, 22.146], [9.569, 9.479, 23.913], [9.566, 5.984, 23.92], [7.66, 1.573, 14.055], [0.496, 2.426, 20.016], [5.606, 0.727, 23.534], [4.356, 4.234, 21.953], [8.198, 5.98, 22.444], [5.67, 9.649, 19.759], [4.559, 7.708, 19.85], [4.356, 0.727, 21.948], [7.082, 4.229, 22.15], [7.143, 5.955, 18.794], [7.081, 0.728, 22.15], [3.199, 2.572, 20.27], [4.312, 5.986, 23.911], [5.761, 5.999, 20.239], [0.176, 3.324, 17.628], [5.61, 4.228, 23.538], [4.591, 0.908, 19.843], [7.08, 7.728, 22.152], [4.481, 4.294, 19.817], [1.829, 0.727, 22.146], [9.608, 0.728, 21.96], [9.568, 2.478, 23.915], [6.755, 9.478, 23.966], [1.827, 4.23, 22.14], [2.944, 9.476, 22.43], [4.313, 9.479, 23.903], [9.775, 0.692, 19.843], [1.974, 9.455, 18.653], [0.364, 0.726, 23.541], [9.607, 4.23, 21.961], [5.606, 7.727, 23.538], [0.612, 0.591, 18.04], [0.364, 4.227, 23.541], [8.459, 2.511, 20.282], [0.361, 7.725, 23.544], [0.51, 5.719, 19.566], [1.51, 5.973, 23.964], [8.542, 9.362, 20.352], [1.511, 2.48, 23.957], [6.576, 7.084, 15.475], [3.079, 0.761, 18.538], [7.14, 2.616, 18.599], [2.947, 5.978, 22.432], [8.196, 9.478, 22.442], [4.313, 2.479, 23.902], [9.787, 4.124, 19.795], [6.755, 2.478, 23.962], [5.937, 7.6, 18.255], [2.368, 9.542, 16.51], [8.198, 2.478, 22.44], [9.939, 7.657, 19.85], [2.945, 2.479, 22.428], [5.75, 2.554, 20.161], [5.872, 4.362, 18.29], [9.609, 7.725, 21.96], [8.716, 4.722, 15.423], [1.966, 6.145, 18.173], [7.326, 9.263, 18.69], [4.356, 7.726, 21.95], [7.473, 9.387, 14.19], [5.533, 0.39, 12.435], [7.471, 0.275, 12.546], [10.115, 1.146, 15.271], [0.792, 7.833, 18.333], [1.199, 5.912, 16.4], [1.247, 0.511, 16.055], [3.834, 7.533, 15.019], [7.824, 2.235, 16.612], [8.533, 5.932, 20.348], [2.944, 4.236, 18.316], [3.209, 9.35, 20.295], [2.652, 6.908, 12.772], [10.312, 5.927, 15.056], [8.145, 0.659, 18.628], [5.084, 0.259, 15.503], [7.154, 0.55, 15.601], [5.46, 1.544, 17.901], [8.441, 9.516, 11.412], [4.869, 8.538, 16.392], [4.441, 1.997, 16.212], [9.617, 3.003, 15.932], [6.427, 4.987, 14.555]]}, "structure_after_r2SCAN": {"cell_angstrom": [10.5, 10.5, 29.0], "elements": "O O O O Si Si O Si Si Si Si O O Si O O O O Si O O O Si O O O Si Si O Si Si Si Si O O O O Si O O O Si O Si O O O O Si O O O O O O Si Si O Si O O O O O Si O O O O Si O O Hf O O O O O O O O O O O O O O Hf O Hf O Hf O O Hf O O O O O Hf Hf O Hf O O O O O Hf O Hf Hf Hf O Hf O Hf O Hf O O O O O O Hf Hf Hf O Hf O O O Hf Hf Hf O O O O Hf Hf O O O Sn O O O Sn O O O O O O Sn O O Sn O O Tm Sn Sn Tm", "tags": "11100110101111110100100100100100010101110111101110000011010011101010010111211112112221122211221212112121222222211222121212121112221211212112111211111111111111111111111", "positions_angstrom": [[2.456, 4.305, 12.328], [9.482, 7.562, 15.142], [0.79, 3.765, 14.513], [1.158, 9.436, 7.112], [10.282, 9.322, 7.918], [7.725, 5.986, 11.814], [3.116, 10.241, 12.526], [3.871, 9.848, 6.426], [1.192, 3.431, 12.922], [7.702, 5.45, 6.377], [3.719, 0.258, 9.315], [3.932, 6.224, 10.637], [0.937, 7.306, 8.872], [7.975, 7.752, 14.576], [4.964, 8.32, 12.552], [10.294, 3.483, 12.05], [6.388, 6.367, 6.178], [0.468, 0.163, 11.829], [8.786, 3.986, 8.77], [4.925, 8.612, 6.256], [10.274, 4.66, 8.956], [4.45, 1.598, 8.747], [5.206, 7.167, 6.939], [9.132, 6.266, 11.073], [5.641, 7.363, 8.504], [8.546, 9.056, 5.338], [4.321, 7.129, 13.488], [4.771, 2.083, 7.234], [7.656, 3.997, 5.643], [0.946, 5.788, 9.033], [1.164, 9.407, 5.5], [3.706, 4.853, 7.834], [9.131, 0.048, 5.741], [4.978, 4.858, 8.88], [3.899, 6.18, 6.898], [8.212, 3.765, 10.215], [9.299, 10.493, 7.37], [8.72, 3.282, 11.671], [8.318, 1.768, 11.584], [5.557, 3.494, 15.5], [9.624, 7.906, 7.457], [10.565, 6.638, 11.71], [1.27, 5.85, 10.848], [10.155, 9.498, 11.048], [4.575, 9.845, 10.359], [0.422, 7.996, 5.092], [2.471, 0.828, 10.241], [6.54, 6.187, 10.762], [5.311, 6.228, 9.693], [3.931, 3.467, 7.002], [6.352, 2.299, 7.102], [4.395, 0.877, 6.191], [0.125, 0.099, 5.034], [2.744, 9.601, 5.241], [0.365, 8.183, 11.678], [1.994, 0.68, 11.798], [9.46, 7.758, 5.822], [0.233, 5.987, 13.152], [7.792, 2.586, 6.448], [8.871, 6.288, 5.602], [7.75, 6.864, 13.192], [7.809, 4.443, 12.535], [5.204, 5.785, 13.414], [8.246, 1.367, 5.459], [4.602, 9.788, 11.985], [8.867, 2.793, 7.66], [1.868, 1.961, 12.8], [2.251, 5.004, 8.533], [7.91, 5.144, 7.983], [2.764, 5.754, 11.651], [3.472, 9.816, 8.014], [10.346, 9.679, 9.489], [2.243, 2.427, 18.642], [2.789, 2.05, 16.482], [1.899, 9.419, 24.08], [3.713, 7.702, 18.214], [3.588, 6.012, 20.297], [7.318, 9.498, 16.884], [8.856, 7.54, 18.551], [7.141, 5.921, 24.082], [0.842, 9.494, 20.206], [8.707, 4.255, 18.499], [2.213, 7.669, 22.263], [9.956, 9.424, 24.03], [9.953, 5.928, 24.037], [7.959, 1.519, 14.117], [0.866, 2.379, 20.131], [5.994, 0.671, 23.651], [4.743, 4.178, 22.07], [8.585, 5.925, 22.561], [6.022, 9.606, 19.864], [4.901, 7.646, 19.948], [4.743, 0.672, 22.065], [7.469, 4.173, 22.267], [7.496, 5.906, 18.912], [7.468, 0.673, 22.266], [3.571, 2.536, 20.382], [4.699, 5.931, 24.028], [6.129, 5.956, 20.362], [0.516, 3.278, 17.74], [5.997, 4.173, 23.654], [4.956, 0.868, 19.957], [7.467, 7.673, 22.269], [4.834, 4.25, 19.929], [2.216, 0.671, 22.263], [9.996, 0.673, 22.076], [9.955, 2.423, 24.032], [7.142, 9.423, 24.083], [2.214, 4.175, 22.257], [3.331, 9.421, 22.547], [4.7, 9.424, 24.02], [10.139, 0.644, 19.95], [2.322, 9.4, 18.768], [0.751, 0.671, 23.658], [9.995, 4.175, 22.078], [5.993, 7.672, 23.655], [0.945, 0.539, 18.164], [0.751, 4.172, 23.658], [8.828, 2.46, 20.392], [0.749, 7.67, 23.661], [0.867, 5.657, 19.65], [1.898, 5.918, 24.081], [8.901, 9.305, 20.46], [1.898, 2.425, 24.074], [6.849, 7.055, 15.543], [3.411, 0.709, 18.691], [7.495, 2.566, 18.704], [3.334, 5.923, 22.549], [8.583, 9.423, 22.559], [4.701, 2.424, 24.019], [10.145, 4.07, 19.903], [7.142, 2.422, 24.078], [6.292, 7.551, 18.37], [2.682, 9.5, 16.637], [8.586, 2.422, 22.557], [10.289, 7.603, 19.961], [3.332, 2.424, 22.545], [6.13, 2.492, 20.288], [6.217, 4.318, 18.421], [9.996, 7.67, 22.077], [8.996, 4.697, 15.536], [2.277, 6.089, 18.215], [7.675, 9.212, 18.795], [4.743, 7.671, 22.067], [7.7, 9.343, 14.262], [5.731, 0.326, 12.481], [7.666, 0.246, 12.593], [10.424, 1.114, 15.421], [1.14, 7.781, 18.457], [1.437, 5.888, 16.468], [1.556, 0.463, 16.172], [4.13, 7.642, 14.99], [8.162, 2.18, 16.715], [8.902, 5.882, 20.462], [3.286, 4.2, 18.422], [3.566, 9.265, 20.408], [2.832, 6.817, 12.858], [10.577, 5.894, 15.069], [8.498, 0.61, 18.75], [5.432, 0.254, 15.604], [7.502, 0.496, 15.671], [5.768, 1.538, 18.023], [8.605, 9.444, 11.504], [5.217, 8.484, 16.441], [4.778, 1.974, 16.316], [9.934, 2.993, 16.033], [6.691, 4.964, 14.573]]}, "notes_on_the_results": {"known_limit": "Where our DFT code holds a lanthanide's 4f shell in the core, it uses pslibrary's PAW files with an added f projector. That projector was set by agreement with VASP, so a repeat in VASP isn't wholly independent. "}, "run_times": ["melt and quench of 2 cells with the learned potential PET-MAD, 64 runs (167 atoms): 2,134 to 5,450 s each on 4 vCPUs (AMD EPYC, Intel Xeon).", "r²SCAN relaxation in our DFT code, 127 runs (167 atoms): 148 to 1,973 s each on 16 vCPUs (AMD EPYC, Intel Xeon).", "HSE06 single point in our DFT code, 4 runs (167 atoms): 492 to 807 s each on 16 vCPUs (AMD EPYC)."]}